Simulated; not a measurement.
{"formula": "KLa4Te5", "space_group": "Immm", "property": "relaxed structure and formation energy", "method": {"name": "r²SCAN+rVV10", "program": "dft"}, "notes": ["A learned potential took the relaxation's first steps, and DFT finished it. No distortion of lower symmetry was looked for, except any that an order of spins or orbitals brings, so the crystal may be unstable against one.", "The values with spin–orbit coupling rest on a further run, with no atom moved. All the others leave it out.", "The hull is built from a list of measured and predicted phases of these elements, in the same method. Most of those were relaxed by a learned potential and then loosely by DFT, which in a few left the potential's cell as it was.", "The states at the Fermi level are averaged over about 0.1 eV.", "A label such as La1 counts that element's sites, in the structure's order.", "The formation energy is relative to bcc K, double hcp La and trigonal Te.", "Our list of phases has no other structure of this formula, so none was compared."], "structure": {"cell": {"a": 4.588, "b": 6.514, "c": 23.286}, "sites": [["K", "2a", 0, 0, 0], ["La", "4i", 0, 0, 0.2044], ["La", "4i", 0, 0, 0.3997], ["Te", "2d", 0.5, 0, 0.5], ["Te", "4j", 0.5, 0, 0.106], ["Te", "4j", 0.5, 0, 0.3021]], "relaxed_in": "r²SCAN+rVV10", "before_relaxation": {"source": "a calculated one from the Alexandria database", "space_group": "Immm", "cell": {"a": 4.605, "b": 6.533, "c": 23.476}, "sites": [["K", "2a", 0, 0, 0], ["La", "4i", 0, 0, 0.2052], ["La", "4i", 0, 0, 0.3992], ["Te", "2d", 0.5, 0, 0.5], ["Te", "4j", 0.5, 0, 0.1074], ["Te", "4j", 0.5, 0, 0.3022]]}}, "values": {"formation_energy_eV_per_atom": -1.787, "energy_above_hull_meV_per_atom": 16, "cohesive_energy_eV_per_atom": 4.82, "band_gap_eV": 0.0, "states_at_fermi_level_per_eV_per_atom": 0.45, "unenhanced_sommerfeld_coefficient_mJ_per_K2_per_mol_of_atoms": 1.07, "density_g_per_cm3": 5.88, "volume_Å3_per_atom": 34.8, "magnetic_order": "none", "formation_energy_with_spin_orbit_eV_per_atom": -1.781, "band_gap_with_spin_orbit_eV": 0.0, "states_at_fermi_level_with_spin_orbit_per_eV_per_atom": 0.45, "dimensions_of_bonding": 3, "is_polar": false, "nearest_neighbours_Å": {"La–Te": 3.23, "K–Te": 3.26}, "neighbours": {"K": "6 Te (2 at 3.26 and 4 at 3.37 Å) [KTe₆ octahedron, angles 86 to 94°]", "La1": "6 Te (2 at 3.23, 2 at 3.24 and 2 at 3.26 Å) [LaTe₆ octahedron]", "La2": "6 Te (2 at 3.23, 2 at 3.26 and 2 at 3.27 Å) [LaTe₆ octahedron]", "Te1": "2 K at 3.26 Å and 4 La at 3.27 Å", "Te2": "4 La (2 at 3.24 and 2 at 3.26 Å) and 2 K at 3.37 Å", "Te3": "6 La (4 at 3.23 and 2 at 3.26 Å)"}, "lowest_mixture_of_other_formulas": [{"formula": "LaTe", "space_group": "Fm-3m", "share_of_atoms": 0.6, "formation_energy_eV_per_atom": -1.842, "structure_is_from": "the Materials Project"}, {"formula": "KLaTe2", "space_group": "R-3m", "share_of_atoms": 0.4, "formation_energy_eV_per_atom": -1.745, "structure_is_from": "the Materials Project"}], "energy_above_that_mixture_meV_per_atom": 16}, "notes_on_the_results": {"notes": ["Through its 6 Te, La1 shares edges with 11 La, and corners with 4 La (La–Te–La 175 to 180°). Through its 6 Te, La2 shares edges with 8 La, and corners with 6 La (La–Te–La 175 to 180°). That count leaves out K.", "The relaxed crystal is itself among the listed phases, one from Alexandria.", "No lower state came from starting with parallel or opposed spins."], "on_the_method": {"known_error": "On compounds with a large volume per atom in our tests, it missed measured formation enthalpies by 0.06 eV per atom and volumes by 1.7% on average. Its competing phases and elements may have used any of our builds. Put on one zero, their energies agreed within 0.13 meV per atom in nine of ten, but about one magnetic run in fifty ended in another state."}}, "run_times": {"relaxation_and_ground_state": ["The learned potential PET-MAD, first guess at the structure, which DFT may not use (10 atoms): 10 s on 4 vCPUs (AMD EPYC).", "r²SCAN+rVV10 single point, 3 runs (10 atoms): from 13 s (120 k-points, light settings) to 17 s (25 k-points, spin-polarised) on 4 vCPUs (Intel Xeon), summing to 45 s.", "r²SCAN+rVV10 single point, 9 runs: from 7 s to 47 s (both of those: 10 atoms, 96 k-points, spin-polarised, light settings) on 16 vCPUs (Intel Xeon), summing to 3.2 min.", "r²SCAN+rVV10 relaxation (10 atoms, 120 k-points, 6 steps): 15 s on 16 vCPUs (Intel Xeon).", "r²SCAN+rVV10 single point with band energies (10 atoms, 120 k-points, bands at 117 k-points): 20 s on 16 vCPUs (Intel Xeon).", "r²SCAN+rVV10 single point with density of states (10 atoms, 64 k-points, 512-point k-mesh for the density of states): 19 s on 16 vCPUs (Intel Xeon).", "r²SCAN+rVV10+SOC single point with density of states (10 atoms, 64 k-points, 512-point k-mesh for the density of states): 43 s on 16 vCPUs (Intel Xeon).", "Together these used 82 vCPU-minutes."]}}